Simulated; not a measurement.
{"formula": "C2H4AgN3S2", "space_group": "P2_1/c", "property": "refractive index and optical absorption", "method": {"name": "r²SCAN+rVV10 by independent particles, moved to HSE06's gap, without excitons, local fields, phonons or spin–orbit coupling", "program": "dft", "known_error": "In our tests on 54 crystals with direct gaps over 1.2 eV, it missed the refractive index measured below the gap by 3% on average, while Abbe numbers were about a quarter too high, and absorption near the edge was often only half the measured."}, "notes": ["Local fields would lower the index and the absorption most for light polarised perpendicular to its chains.", "The onsets share the error of HSE06's gap. In our tests on 80 compounds of Cu or Ag, HSE06 missed the measured gap by 0.35 eV on average, and was usually too narrow.", "The remaining notes are on the crystal's structure and ground state.", "r²SCAN+rVV10 puts Cu's and Ag's filled d levels too high, so such a compound's gap is typically 0.6 to 1.1 eV too narrow, and can close."], "structure": {"cell": {"a": 4.264, "b": 16.613, "c": 9.066, "beta": 110.54}, "sites": [["Ag", "4e", 0.2259, 0.0691, 0.0201], ["C", "4e", 0.1044, 0.6676, 0.2187], ["C", "4e", 0.4257, 0.605, 0.7961], ["N", "4e", 0.1253, 0.2237, 0.339], ["N", "4e", 0.1999, 0.6231, 0.1203], ["N", "4e", 0.3962, 0.161, 0.6716], ["H", "4e", 0.079, 0.6288, 0.0026], ["H", "4e", 0.2041, 0.2411, 0.7669], ["H", "4e", 0.2457, 0.2282, 0.4571], ["H", "4e", 0.3664, 0.5779, 0.1615], ["S", "4e", 0.177, 0.526, 0.7575], ["S", "4e", 0.2705, 0.6543, 0.421]], "relaxed_in": "r²SCAN+rVV10", "starting_structure": "a measured one from the Crystallography Open Database"}, "values": {"refractive_index_at_long_wavelengths": 1.98, "electronic_permittivity": 3.91, "refractive_index_at_589_nm": 2.04, "refractive_index_at_589_nm_by_polarisation": {"at 34° from c": 1.95, "at 55° from a": 2.07, "along b": 2.1}, "birefringence_at_long_wavelengths": 0.138, "birefringence_at_589_nm": 0.155, "abbe_number": 21, "onset_of_direct_absorption_at_1_per_μm_eV": 3.8, "onset_above_band_gap_eV": 0.06, "onset_of_direct_absorption_at_10_per_μm_eV": 4.6, "direct_absorption_at_589_nm_per_μm": 0, "efficiency_of_an_ideal_solar_cell_0.5_μm_thick_by_direct_absorption_percent": 0.3}, "ground_state": {"method": "r²SCAN+rVV10", "program": "dft", "energy_above_hull_meV_per_atom": 89, "magnetic_order": "none"}, "notes_on_the_results": {"notes": ["Every transition is moved up by 0.85 eV, which makes the least direct gap 3.73 eV, as in HSE06. That is also its band gap.", "The transition across r²SCAN+rVV10's least direct gap, at Γ, is weak: its Kane energy 2|p|²/m is 0.06 eV, as a mean over polarisations. The first transition at that point whose mean Kane energy is 1 eV or more lies 0.85 eV higher.", "Some polarisation reaches 1 per μm at 3.77 eV, and at 4.22 eV all of them do, a spread of 0.45 eV. The first polarisation lies at 22° from c and the last at 46° from a, 86° apart. In between, the strongest absorption falls back to 1.6 per μm, at 4.00 eV.", "Up to 11 eV, the mean ε₂, smoothed by 0.1 eV, has peaks of 4.7 at 5.2 eV, 5.4 at 6.1 eV and 3.1 at 10.1 eV."]}, "run_times": {"this_property": ["HSE06 single point with band energies (48 atoms, 20 k-points, bands at 4 k-points): 39 s on 32 vCPUs (AMD EPYC).", "r²SCAN+rVV10 single point with independent-particle optics (48 atoms, 30 k-points, 249 bands, k·p interpolation between the k-points): 49 s on 16 vCPUs (AMD EPYC).", "r²SCAN+rVV10 single point with independent-particle optics (48 atoms, 30 k-points, 1 k-point for the optics, 72 empty bands): 32 s on 16 vCPUs (AMD EPYC).", "Together these used 42 vCPU-minutes."]}}